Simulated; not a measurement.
{"formula": "CsCe2Br6", "space_group": "P-31m", "property": "relaxed structure and formation energy", "method": {"name": "r²SCAN+U (U = 1 eV on Ce)", "program": "dft", "known_error": "On oxides and halides of Ce and uranium in our tests, it missed measured formation enthalpies by 0.04 eV per atom on average."}, "notes": ["A learned potential took the relaxation's first steps, and DFT finished it. No distortion of lower symmetry was looked for, except any that an order of spins or orbitals brings, so the crystal may be unstable against one.", "The hull is built from a list of measured and predicted phases of these elements, in the same method. Most of those were relaxed by a learned potential and then loosely by DFT, which in a few left the potential's cell as it was.", "The energies of the metals with a U, and of O₂, F₂ and Cl₂, each have a shift that is fitted to measured formation enthalpies.", "The formation energy is relative to bcc Cs, Ce's fitted energy and solid Br₂.", "Our list of phases has no other structure of this formula, so none was compared.", "In our tests on UO₂, CeO₂ and CeF₃, the gap in r²SCAN+U was about 1 to 3 eV too narrow (against the measured gaps in Chen and Kaltsoyannis, J. Phys. Chem. C 126, 11426, 2022; Lukens et al., Chemical Science, 2023; and Itoh et al., Journal of Luminescence, 2009).", "r²SCAN+U can choose the wrong magnetic order, or give one to a crystal that really has none."], "caution": "Some of these results are doubtful; see the notes after them.", "structure": {"cell": {"a": 7.868, "c": 7.747}, "sites": [["Cs", "1a", 0, 0, 0], ["Ce", "2d", "1/3", "2/3", 0.5], ["Br", "6k", 0.3751, 0, 0.2787]], "relaxed_in": "r²SCAN+U (U = 1 eV on Ce)", "before_relaxation": {"source": "a calculated one from the Alexandria database", "space_group": "P-31m", "cell": {"a": 7.69, "c": 8.125}, "sites": [["Cs", "1a", 0, 0, 0], ["Ce", "2d", "1/3", "2/3", 0.5], ["Br", "6k", 0.3729, 0, 0.284]]}}, "values": {"formation_energy_eV_per_atom": -2.146, "energy_above_hull_meV_per_atom": 27, "band_gap_eV": 0.1, "gap_is_direct": false, "least_direct_gap_eV": 0.13, "density_g_per_cm3": 3.57, "volume_Å3_per_atom": 46.16, "magnetic_order": "ferromagnetic", "kind_of_order_is_decided_in_this_method": false, "net_moment_μB_per_formula_unit": 3.0, "dimensions_of_bonding": 3, "is_polar": false, "nearest_neighbours_Å": {"Ce–Br": 3.01, "Cs–Br": 3.66}, "neighbours": {"Cs": "6 Br at 3.66 Å [CsBr₆ octahedron]", "Ce": "6 Br at 3.01 Å [CeBr₆ octahedron, angles 82 to 97°]", "Br": "2 Ce at 3.01 Å (98° apart) and 1 Cs at 3.66 Å"}, "lowest_mixture_of_other_formulas": [{"formula": "Cs2CeBr5", "space_group": "Pnma", "share_of_atoms": 0.444, "formation_energy_eV_per_atom": -2.199, "structure_is_by_analogy": true}, {"formula": "Ce2Br5", "space_group": "P2_1/m", "share_of_atoms": 0.389, "formation_energy_eV_per_atom": -2.192, "structure_is_from": "the Materials Project"}, {"formula": "CeBr2", "space_group": "P6_3/mmc", "share_of_atoms": 0.167, "formation_energy_eV_per_atom": -2.057, "structure_is_by_analogy": true}], "energy_above_that_mixture_meV_per_atom": 27}, "notes_on_the_results": {"notes": ["Through its 6 Br, Ce shares edges with 3 Ce. That count leaves out Cs.", "The magnetic order is undecided, since the lowest states are too close to rank with confidence.", "An order of the f orbitals strains the crystal by up to 0.4% and shifts atoms by up to 0.05 Å, which is averaged out in the structure that is given. Before that averaging, Ce has 6 Br (2 at 2.99, 2 at 3.01 and 2 at 3.02 Å).", "Occupations of the f shells' natural orbitals, out of 1 for each spin, with U = 1 eV on Ce: Ce, majority 0.99, 0.45, 0.01 × 2, 0.00 × 3 and minority 0.01 × 3, 0.00 × 4.", "The electrons with a U may settle in several states, and this is the lowest that a search found in this cell. The orbitals with a U have less symmetry than the starting structure, and the atoms were free to follow. The moment on Ce is the spin alone, without the orbital moment, which opposes the spin and is usually larger.", "Both edges of the gap belong to the majority spin. The least direct gap within one spin lies at L."]}, "run_times": {"relaxation_and_ground_state": ["The learned potential PET-MAD, first guess at the structure, which DFT may not use (9 atoms): 11 s on 4 vCPUs (Intel Xeon).", "r²SCAN+U single point, 13 runs (9 atoms): from 22 s (16 k-points, spin-polarised, light settings) to 2.2 min (3×3×3 k-mesh, spin-polarised) on 4 vCPUs, summing to 15 min.", "r²SCAN+U single point, 12 runs (spin-polarised): from 15 s (18 atoms, 16 k-points, light settings) to 15 min (36 atoms, 16 k-points, light settings) on 16 vCPUs, summing to 27 min.", "r²SCAN+U search for the lowest filling of the orbitals, 3 runs (9 atoms, spin-polarised, light settings): from 14 s to 2.0 min (both of those: 8 k-points) on 4 vCPUs (AMD EPYC), summing to 3.6 min.", "r²SCAN+U relaxation, 7 runs (spin-polarised): from 56 s (9 atoms, 45 k-points, 3 steps) to 36 min (36 atoms, 48 k-points, 2 steps) on 16 vCPUs, summing to 56 min.", "r²SCAN+U relaxation, 3 runs (spin-polarised): from 26 min (18 atoms, 96 k-points, 2 steps) to 56 min (36 atoms, 12 k-points, 14 steps) on 32 vCPUs (Intel Xeon), summing to 2.1 h.", "r²SCAN+U relaxation, with its SCF unconverged, 3 runs (spin-polarised): from 4.3 min (18 atoms, 36 k-points) to 8.4 min (18 atoms, 96 k-points) on 16 vCPUs (AMD EPYC), summing to 17 min.", "r²SCAN+U single point with band energies, 2 runs (9 atoms, 192 k-points, spin-polarised): 80 s (bands at 42 k-points) and 95 s (bands at 111 k-points) on 16 vCPUs (AMD EPYC).", "Together these used 95 vCPU-hours."]}}